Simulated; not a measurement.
{"formula": "LiTiSi2O6", "space_group": "C2/c", "property": "electronic permittivity and Born charges", "method": {"name": "HSE06 perturbation theory, with the ions held, on the structure from r²SCAN+U (U = 1.4 eV on Ti), in its magnetic order", "program": "dft", "known_error": "In our tests of HSE06 on 15 magnetic insulators, beside four in which it gave no value or didn't finish, the electronic permittivity was typically 6% from the measured one, and no crystal's mean error was much over 10%, except in two compounds of Eu, whose values were 20 and 51% too high."}, "notes": ["The indices and the reflectance, at normal incidence, hold well below the gap and above the vibrations, and the polarisability is by Clausius and Mossotti's relation. A single permittivity is a mean over directions, and the single index and the reflectance follow from the mean electronic permittivity. The principal indices are listed lowest first, and the birefringence is their spread.", "Tensors have x along a and y in the plane of a and b, and a Born tensor is that of the atom at its site's listed position, with a row for each direction of the field. An element's sites are numbered in the structure's order.", "The structure's stability wasn't tested in HSE06.", "The remaining notes are on the crystal's structure and ground state.", "The measured crystal that matches it was made under high pressure, and may be only metastable at normal pressure.", "r²SCAN+U can choose the wrong magnetic order, or give one to a crystal that really has none.", "A U can give moments to a compound with one d electron that really has none, as it does the metal SrVO₃, and VO₂, whose ions really pair."], "caution": "The crystal's structure or ground state is in some doubt; see the notes after the results.", "values": {"electronic_permittivity": 3.04, "refractive_index": 1.74, "principal_refractive_indices": [1.733, 1.742, 1.753], "birefringence": 0.02, "reflectance_below_the_gap": 0.073, "electronic_polarisability_Å3_per_formula_unit": 10.3, "electronic_permittivity_tensor": [[3.06, 0, -0.02], [0, 3.04, 0], [-0.02, 0, 3.01]], "born_charges_e": [{"site": "Li", "mean": 1.11, "tensor": [[1.0, 0, -0.07], [0, 1.13, 0], [0.02, 0, 1.19]]}, {"site": "Ti", "mean": 3.62, "tensor": [[3.83, 0, -0.37], [0, 3.76, 0], [-0.14, 0, 3.27]]}, {"site": "Si", "mean": 3.5, "tensor": [[3.51, -0.69, 0.08], [-0.36, 3.47, -0.28], [0.04, -0.09, 3.52]]}, {"site": "O1", "mean": -1.99, "tensor": [[-2.23, 0.32, -0.35], [0.37, -1.66, -0.14], [-0.26, -0.25, -2.09]]}, {"site": "O2", "mean": -2.02, "tensor": [[-2.15, 1.18, 0.18], [0.99, -2.56, 0.03], [0, 0.13, -1.34]]}, {"site": "O3", "mean": -1.85, "tensor": [[-1.55, 0.3, 0.31], [0.26, -1.69, -0.72], [0.28, -0.73, -2.32]]}]}, "structure": {"cell": {"a": 9.617, "b": 8.88, "c": 5.335, "beta": 109.93}, "sites": [["Li", "4e", 0, 0.2503, 0.25], ["Ti", "4e", 0, 0.5987, 0.25], ["Si", "8f", 0.1992, 0.088, 0.7266], ["O", "8f", 0.1193, 0.4159, 0.1586], ["O", "8f", 0.1255, 0.2513, 0.6559], ["O", "8f", 0.1433, -0.0079, 0.4498]], "relaxed_in": "r²SCAN+U (U = 1.4 eV on Ti)", "starting_structure": "a calculated one from the Materials Project"}, "ground_state": {"method": "r²SCAN+U", "program": "dft", "energy_above_hull_meV_per_atom": 0, "magnetic_order": "ferromagnetic", "kind_of_order_is_decided_in_this_method": false}, "notes_on_the_results": {"notes": ["The remaining notes are on the crystal's structure and ground state.", "The magnetic order is undecided, since the lowest states are too close to rank with confidence."]}, "run_times": {"this_property": ["HSE06 single point (20 atoms, 24 k-points, spin-polarised): 3.1 min on 16 vCPUs (Intel Xeon).", "HSE06 DFPT permittivity and Born charges with their ground state (20 atoms, 24 k-points, further k-points of its own for the field's response, spin-polarised): 6.2 min on 32 vCPUs (Intel Xeon).", "Together these used 4.1 vCPU-hours."]}}